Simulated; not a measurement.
{"formula": "HoCu4In", "space_group": "F-43m", "property": "surface energy and work function", "of": {"face": "(1 1 1)", "terminations": ["3 Cu, with In at 1.55 Å beneath it as cut", "Ho, with Cu at 0.52 Å beneath it as cut"]}, "method": {"name": "r²SCAN on a slab", "program": "our DFT code", "known_error": "In our r²SCAN tests, work functions were 0.2 eV too low on average and up to 0.7 (37 faces of 16 crystals), and five elements' mean surface energies within 21% of measurement; compounds' are untested."}, "notes": ["The surface stress is rough: in our test on one face of a metal, it went from 0.8 to 1.9 N/m with the mesh and the thickness.", "The cut breaks 27.1 Ho–Cu (2.96 Å), 13.6 Cu–Cu (2.53 Å), 13.6 Cu–In (2.96 Å) and 4.5 Ho–In (3.09 Å) bonds per nm², for the two new faces together.", "The slab's two sides differ, so its energy and stress are their means, and any pair of numbers is in the order of the terminations.", "The slab is bare and stoichiometric. A learned potential (PET-OMat) chose its cut and starting positions, from which r²SCAN relaxed it, with its middle held. A reconstruction may have been missed, and no other thickness was tried.", "The remaining notes are on the crystal's structure and ground state.", "Ho is calculated as trivalent, with its 4f electrons held in the core, so their moment and levels are left out. Its PAW file is pslibrary's, regenerated with an added f projector that was set by agreement with VASP."], "structure": {"cell": {"a": 7.147}, "sites": [["Ho", "4a", 0, 0, 0], ["Cu", "16e", 0.6247, 0.6247, 0.6247], ["In", "4c", 0.25, 0.25, 0.25]], "relaxed_in": "r²SCAN", "starting_structure": "a calculated one from the Open Quantum Materials Database", "slab": {"atoms": 24, "thickness_A": 16.5, "surface_cell": {"a": 5.05, "b": 5.05, "gamma": 120.0}}}, "values": {"mean_surface_energy_J_per_m2": 1.66, "work_function_eV": [4.23, 3.05], "mean_tensile_surface_stress_averaged_over_directions_N_per_m": 1.0, "outer_atoms_move_out_from_slab_middle_A": [{"Cu": -0.13}, {"Ho": -0.05}]}, "ground_state": {"method": "r²SCAN", "program": "our DFT code", "energy_above_hull_meV_per_atom": 0, "magnetic_order_without_4f_moments": "none"}, "notes_on_the_results": {"notes": ["Another cut of this face gives 1.65 J/m², as the mean of its two sides."]}, "run_times": {"this_property": ["The learned potential PET-OMat, first guess at the structure, which DFT may not use (6 atoms): 10 s on 4 vCPUs (AMD EPYC).", "The learned potential PET-OMat, screening and relaxations of candidate slabs, 4 runs (at most 112 atoms): from 44 s (1 face) to 2.1 min (7 faces) on 16 vCPUs (AMD EPYC), summing to 4.3 min.", "Our DFT code, r²SCAN relaxation in a fixed cell, 6 runs (cell with vacuum): from 22 s (24 atoms, 64 k-points, 4 steps) to 66 s (30 atoms, 48 k-points, 5 steps) on 16 vCPUs (AMD EPYC), summing to 4.6 min.", "Our DFT code, r²SCAN single point, 7 runs: from 33 s (24 atoms, 121 k-points, cell with vacuum) to 97 s (30 atoms, 88 k-points, cell with vacuum) on 16 vCPUs (AMD EPYC), summing to 7.2 min.", "Our DFT code, r²SCAN single point, 3 runs (6 atoms): from 1.7 min (1,936 k-points) to 2.8 min (2,288 k-points) on 4 vCPUs (AMD EPYC), summing to 6.5 min.", "Together these used 4.7 vCPU-hours.", "These runs were for 6 cuts of its faces together."]}}